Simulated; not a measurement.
{"formula": "Ba5Rh2Zn5", "space_group": "C2/m", "property": "relaxed structure and formation energy", "method": {"name": "r²SCAN", "program": "dft", "known_error": "On alloys and other crystals with few anions or none in our tests, it missed measured formation enthalpies by 0.05 eV per atom and volumes by 1.5% on average. Its competing phases and elements may have used any of our builds. Put on one zero, their energies agreed within 0.13 meV per atom in nine of ten, but about one magnetic run in fifty ended in another state."}, "notes": ["The hull is built from a list of measured and predicted phases of these elements, in the same method. Most of those were relaxed by a learned potential and then loosely by DFT, which in a few left the potential's cell as it was.", "In our tests the cohesive energies of 22 transition metals missed by 0.4 eV per atom on average, and a compound carries its elements' errors in proportion.", "The states at the Fermi level are averaged over about 0.1 eV.", "A label such as Ba1 counts that element's sites, in the structure's order.", "The formation energy is relative to bcc Ba, fcc Rh and hcp Zn.", "Our list of phases has no other structure of this formula, so none was compared."], "structure": {"cell": {"a": 17.237, "b": 4.388, "c": 12.61, "beta": 128.92}, "sites": [["Ba", "2a", 0, 0, 0], ["Ba", "4i", 0.308, 0, 0.4235], ["Ba", "4i", 0.3886, 0, 0.1924], ["Rh", "4i", 0.3873, 0, 0.7412], ["Zn", "2c", 0, 0, 0.5], ["Zn", "4i", 0.0751, 0, 0.3134], ["Zn", "4i", 0.2983, 0, 0.8386]], "relaxed_in": "r²SCAN", "before_relaxation": {"source": "a calculated one from the Alexandria database", "space_group": "C2/m", "cell": {"a": 17.183, "b": 4.49, "c": 12.678, "beta": 129.19}, "sites": [["Ba", "2a", 0, 0, 0], ["Ba", "4i", 0.3074, 0, 0.4235], ["Ba", "4i", 0.3859, 0, 0.1861], ["Rh", "4i", 0.3886, 0, 0.7398], ["Zn", "2c", 0, 0, 0.5], ["Zn", "4i", 0.0731, 0, 0.3146], ["Zn", "4i", 0.2976, 0, 0.8383]]}}, "values": {"formation_energy_eV_per_atom": -0.26, "energy_above_hull_meV_per_atom": 60, "cohesive_energy_eV_per_atom": 2.63, "band_gap_eV": 0.0, "states_at_fermi_level_per_eV_per_atom": 0.58, "unenhanced_sommerfeld_coefficient_mJ_per_K2_per_mol_of_atoms": 1.36, "density_g_per_cm3": 5.46, "volume_Å3_per_atom": 30.92, "magnetic_order": "none", "dimensions_of_bonding": 3, "is_polar": false, "nearest_neighbours_Å": {"Rh–Zn": 2.5, "Ba–Zn": 3.3, "Ba–Rh": 3.32, "Zn–Zn": 3.32}, "neighbours": {"Ba1": "6 Zn (2 at 3.30 and 4 at 3.49 Å) and 4 Rh at 3.36 Å", "Ba2": "3 Rh (1 at 3.32 and 2 at 3.42 Å), 7 Zn (1 at 3.32, 4 at 3.39 and 2 at 3.56 Å) and 1 Ba at 3.94 Å", "Ba3": "7 Zn at 3.36 to 3.77 Å, 1 Rh at 3.40 Å and 1 Ba at 3.94 Å", "Rh": "3 Zn at 2.50 Å and 6 Ba at 3.32 to 3.42 Å", "Zn1": "2 Zn at 3.32 Å and 8 Ba (4 at 3.56 and 4 at 3.77 Å)", "Zn2": "2 Rh at 2.50 Å (122° apart), 6 Ba at 3.30 to 3.39 Å and 1 Zn at 3.32 Å", "Zn3": "1 Rh at 2.50 Å and 7 Ba at 3.39 to 3.71 Å"}, "lowest_mixture_of_other_formulas": [{"formula": "BaRhZn3", "space_group": "Imma", "share_of_atoms": 0.417, "formation_energy_eV_per_atom": -0.397, "structure_is_from": "OQMD"}, {"formula": "Ba2RhZn", "space_group": "P6_3/mmc", "share_of_atoms": 0.333, "formation_energy_eV_per_atom": -0.351, "structure_is_from": "OQMD"}, {"formula": "Ba2Zn", "space_group": "I4/mmm", "share_of_atoms": 0.25, "formation_energy_eV_per_atom": -0.149, "structure_is_from": "the Materials Project"}], "energy_above_that_mixture_meV_per_atom": 60}, "notes_on_the_results": {"notes": ["DFT reaches this structure both by itself and after a learned potential has taken the relaxation's first steps. No distortion of lower symmetry was looked for, except any that an order of spins or orbitals brings, so the crystal may be unstable against one.", "No lower state came from starting with parallel spins."]}, "run_times": {"relaxation_and_ground_state": ["The learned potential PET-MAD, first guess at the structure, which DFT may not use (12 atoms): 14 s on 4 vCPUs (AMD EPYC).", "r²SCAN single point, 3 runs (12 atoms): from 20 s (96 k-points, light settings) to 62 s (30 k-points, spin-polarised) on 4 vCPUs (Intel Xeon), summing to 1.9 min.", "r²SCAN single point, 3 runs (12 atoms): from 13 s (96 k-points, spin-polarised, light settings) to 26 s (288 k-points) on 16 vCPUs (Intel Xeon), summing to 60 s.", "r²SCAN relaxation, 2 runs (12 atoms): 17 s (40 k-points, 4 steps) and 31 s (120 k-points, 6 steps) on 16 vCPUs (Intel Xeon).", "r²SCAN single point with band energies (12 atoms, 135 k-points, bands at 182 k-points): 30 s on 16 vCPUs (Intel Xeon).", "Together these used 45 vCPU-minutes."]}}